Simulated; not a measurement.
{"material": "amorphous Ge₁₅Te₇₈Se₇", "nominal_atomic_percent": {"Ge": 15.0, "Se": 7.0, "Te": 78.0}, "how_its_cells_were_made": "A learned potential (a NEP) cooled 6 melts of about 100 atoms (starting temperature 1200 K) at 0.7 K/ps, under 0.3 GPa, and another, PET-MAD, annealed them. VASP, in r²SCAN+rVV10 without spin, then relaxed each glass's atoms and volume at 0 K. The melts were cooled under a load, which was chosen to bring six trial glasses near their measured densities. So fast a quench leaves more disorder than a real glass has, and the composition may really crystallise or unmix.", "cell": "Number 3 of 6. One cell's values scatter about the glass's.", "atoms_in_the_cell": {"Ge": 15, "Se": 7, "Te": 78}, "structure": {"method": "A learned potential's quench, last relaxed in r²SCAN+rVV10 by our DFT code.", "cubic_cell_side_angstrom": 15.232, "positions_angstrom": {"Ge": [[7.11, 1.07, 12.75], [12.23, 11.92, 11.44], [2.59, 3.48, 12.47], [15.23, 13.51, 9.74], [9.9, 2.42, 1.93], [2.81, 12.12, 1.03], [13.83, 6.2, 8.35], [6.37, 3.06, 0.76], [14.25, 13.41, 7.4], [5.45, 12.36, 9.06], [15.01, 9.52, 10.29], [4.0, 6.51, 1.27], [12.77, 8.97, 13.55], [6.08, 10.89, 15.06], [8.75, 11.08, 9.38]], "Se": [[12.54, 6.08, 10.38], [7.55, 12.56, 7.89], [7.39, 3.19, 13.85], [13.66, 13.86, 11.5], [12.84, 10.36, 9.77], [7.63, 1.77, 2.34], [12.42, 11.32, 13.72]], "Te": [[4.71, 0.37, 12.11], [10.76, 14.91, 13.68], [2.92, 3.98, 2.2], [7.82, 11.06, 5.01], [11.49, 0.48, 4.47], [10.68, 2.1, 12.4], [0.51, 1.93, 2.9], [6.95, 10.03, 11.01], [3.66, 13.75, 7.81], [11.19, 0.1, 1.64], [8.01, 3.91, 7.36], [2.56, 10.82, 7.19], [15.04, 3.89, 8.15], [6.28, 1.03, 6.09], [9.88, 12.87, 10.92], [14.4, 11.19, 6.02], [10.62, 7.9, 12.45], [9.54, 1.63, 7.0], [3.48, 7.54, 11.93], [6.17, 9.15, 1.79], [8.3, 7.02, 9.76], [11.74, 13.89, 7.73], [4.06, 10.34, 13.45], [2.77, 9.49, 0.69], [14.76, 5.53, 3.62], [5.3, 13.07, 1.05], [8.09, 14.52, 14.46], [12.88, 2.96, 15.17], [14.01, 10.8, 1.8], [11.88, 6.52, 6.57], [7.61, 8.63, 6.58], [0.28, 0.18, 6.29], [6.62, 5.09, 10.89], [11.4, 3.42, 3.85], [1.63, 8.99, 3.56], [2.36, 3.57, 6.31], [1.21, 4.97, 14.32], [7.39, 4.94, 4.78], [5.2, 0.76, 8.71], [14.26, 14.86, 3.88], [11.79, 12.04, 2.75], [8.66, 1.31, 10.67], [3.9, 10.03, 4.77], [5.96, 12.94, 11.57], [11.03, 5.95, 2.38], [8.54, 11.1, 14.19], [1.55, 11.46, 10.3], [0.26, 2.01, 11.9], [14.64, 14.21, 0.14], [9.05, 7.16, 4.44], [3.24, 15.23, 3.56], [0.43, 8.05, 8.24], [8.91, 8.32, 14.54], [4.82, 9.83, 9.02], [6.56, 5.54, 1.53], [0.38, 1.61, 15.1], [12.21, 2.78, 7.37], [10.16, 9.32, 8.07], [15.1, 8.28, 12.57], [13.21, 8.35, 0.81], [4.81, 6.13, 13.96], [12.62, 0.78, 9.27], [3.98, 2.16, 0.35], [5.11, 7.55, 5.24], [13.83, 4.99, 13.47], [13.44, 7.73, 4.59], [1.69, 0.24, 10.21], [10.23, 4.43, 0.17], [4.7, 4.61, 8.98], [10.41, 5.14, 9.16], [8.64, 10.26, 2.53], [1.89, 12.75, 3.38], [4.59, 2.81, 4.43], [2.0, 6.03, 4.87], [5.7, 14.11, 4.43], [1.49, 12.95, 14.14], [11.68, 11.08, 5.45], [2.39, 5.4, 10.41]]}}, "density": {"method": "The volume that VASP's r²SCAN+rVV10 gave after the learned potential's quench.", "known_error": "It was about 4% under the measured density in 32 chalcogenide glasses and films.", "g_per_cm3": 5.45}, "thermal_conductivity": {"method": "Calculated by the harmonic theory of Allen and Feldman, in r²SCAN+rVV10 without spin, by our plane-wave PAW DFT code. That relaxed the cell's atoms again at its volume, to 0.003 eV/Å, and found its force constants by perturbation theory, at 300 eV and Γ. They were interpolated to 4×4×4 wavevectors, with the long-ranged forces of the Born charges. A mode's diffusivity sums its couplings to the others by the heat flux, and we gave that sum's delta function a Gaussian's standard deviation of 0.27 meV, which is four spacings of the lower half of the modes. The modes have Bose–Einstein statistics, and the structure is frozen at every temperature. Anharmonicity, the long free paths of sound waves, any electrons' heat and a film's interfaces are left out.", "known_error": "It usually reads low, and it failed its check on changes. For about 35 chalcogenide glasses and films at room temperature, it gave a median of about 0.75 of the measured value, and 0.6 to 1.15 for eight in ten. Most bulk selenides read about 0.7, as did Ge₂Sb₂Te₅, the best-measured film, while one laboratory's films and two Te-rich glasses mostly read high. It followed the changes among bulk Ge–Ga–Se glasses, but among like tellurides it did worse than assuming none. Other temperatures are unchecked, and many such glasses soften or crystallise below 600 K.", "cautions": ["Some of these results are doubtful; see the notes after them."], "at_300_k_w_per_m_k": 0.133, "along_x_y_and_z_at_300_k_w_per_m_k": [0.127, 0.132, 0.14], "by_temperature_w_per_m_k": {"100 K": 0.126, "150 K": 0.13, "200 K": 0.132, "250 K": 0.133, "300 K": 0.133, "400 K": 0.133, "500 K": 0.134, "600 K": 0.134}, "notes_on_the_results": {"cautions": ["In this cell, some interpolated modes away from Γ are imaginary, and are left out."]}}, "dielectric_response": {"method": "Perturbation theory in r²SCAN+rVV10 by our DFT code, on one shifted k-point, with the ions' part from the harmonic modes at Γ. One soft mode can dominate that part in a cell.", "known_error": "These weren't checked against measurements, and defect levels in a quenched cell's gap can inflate them. In 99 chalcogenide cells the electronic constant was a median 6% above that of a method in VASP, and the static one 9%. In this cell, the program warned that the k-points may be too few for this response.", "electronic_dielectric_constant": 16.5, "static_dielectric_constant": 37.1, "mean_born_charges_e": {"Ge": 2.31, "Se": -2.04, "Te": -0.26}}, "run_times": ["r²SCAN+rVV10 relaxation, perturbation theory with a field and Allen–Feldman sums in our DFT code (100 atoms): 3,205 s on 16 vCPUs (AMD EPYC)."]}